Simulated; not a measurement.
{"formula": "MnPS3", "space_group": "C2/m", "property": "relaxed structure and ground state", "method": {"name": "LDA", "program": "dft", "in_general": "The crystal is relaxed with density functional theory in a plane-wave PAW code, using LDA, the local density approximation, with spin. DFT starts from a learned potential's guess (PET-MAD or PET-OMat) where that lies near the starting structure, and from the starting structure too where the guess goes far. A few collinear magnetic orders are tried wherever a moment survives, and the relaxation keeps the starting symmetry unless such an order lowers it. All this is at 0 K, for perfectly ordered crystals, without zero-point energy, spin–orbit coupling, a Hubbard U or long-range dispersion forces.", "caveats": ["Its PAW files were made for PBE, and in tests two programs' LDA formation energies typically differed by 0.01 eV per atom, and by 0.02 in oxides."]}, "caution": "Some of these results are doubtful; see the notes after them.", "structure": {"cell": {"a": 6.284, "b": 9.317, "c": 6.073, "beta": 110.77}, "sites": [["Mn", "4g", 0, 0.1437, 0], ["P", "4i", 0.4254, 0, 0.8102], ["S", "4i", 0.2015, 0, 0.2552], ["S", "8j", 0.2728, 0.3161, 0.2208]], "relaxed_in": "LDA", "starting_structure": "a calculated one from the Materials Project", "before_relaxation": {"space_group": "C2/m", "cell": {"a": 6.076, "b": 10.515, "c": 7.053, "beta": 106.48}, "sites": [["Mn", "4g", 0, 0.1668, 0], ["P", "4i", 0.4462, 0, 0.8378], ["S", "4i", 0.2564, 0, 0.2391], ["S", "8j", 0.2405, 0.3387, 0.2391]]}}, "values": {"volume_Å3_per_atom": 16.62, "density_g_per_cm3": 3.64, "formation_energy_eV_per_atom": -0.359, "band_gap_eV": 0.0, "magnetic_order": "none"}, "notes_on_the_results": {"notes": ["Relaxed MnPS₃: space group C2/m, 10 atoms in the primitive cell, 16.62 Å³ per atom, 3.64 g/cm³", "Neighbours: Mn has 6 S (2 at 2.10, 2 at 2.31 and 2 at 2.38 Å) and 1 Mn at 2.68 Å [MnS₆ octahedron, uneven bonds, angles 75 to 101°]. P has 3 S (2 at 2.09 and 1 at 2.51 Å) and 1 P at 2.16 Å. S1 has 2 Mn at 2.10 Å (79° apart) and 1 P at 2.51 Å. S2 has 1 P at 2.09 Å and 2 Mn at 2.31 and 2.38 Å.", "The strongest bonds, judged by their lengths, form layers, and the shortest contact between those is P–S at 3.16 Å.", "DFT ends in this structure from a learned potential's guess, which lay near the starting structure.", "Formation energy: −0.359 eV per atom, from α-Mn (space group I-43m), black P (space group Cmce; measured enthalpies usually start from red P or else from white P, which lies higher) and orthorhombic S₈ (space group Fddd).", "Magnetism: no moments. But a rougher run with a net moment of 1 μB held in the primitive cell lay 9.2 meV per atom lower, so a state with moments probably lies lower. The largest moment on an atom in the run that had moments, 0.55 μB, counts as the crystal's, although the results here are for the state without any.", "This is the lowest state found from 30 collinear starts. With each relaxed and with the full k-points, this state lies 66 meV per Mn below parallel spins.", "Band gap (LDA): none, as the valence and conduction bands overlap, by at least 0.32 eV. The density of states at the Fermi level, averaged over about 0.1 eV, is 0.24 per eV per atom."], "on_the_method": {"caveats": ["Magnetism: no moments. But a rougher run with a net moment of 1 μB held in the primitive cell lay 9.2 meV per atom lower, so a state with moments probably lies lower."]}}, "run_times": {"this_calculation": ["LDA single point, 17 runs (10 atoms): from 5 s (192 k-points, light settings) to 39 s (180 k-points, spin-polarised, light settings) on 4 vCPUs, summing to 6.5 min.", "LDA single point, 21 runs (spin-polarised, light settings): from 5 s (20 atoms, 96 k-points) to 28 s (40 atoms, 48 k-points) on 16 vCPUs, summing to 3.5 min.", "LDA relaxation, 17 runs: from 7 s (10 atoms, 567 k-points, 2 steps) to 1.7 min (20 atoms, 120 k-points, spin-polarised, 12 steps) on 16 vCPUs, summing to 9.9 min.", "LDA relaxation (10 atoms, 48 k-points, spin-polarised, 10 steps): 46 s on 4 vCPUs (Intel Xeon).", "LDA single point (10 atoms, 192 k-points, spin-polarised, light settings): 53 s on 4 vCPUs (Intel Xeon).", "LDA single point (10 atoms, 192 k-points, spin-polarised, light settings): 92 s on 16 vCPUs (AMD EPYC).", "LDA single point with band energies, 2 runs (10 atoms, 294 k-points): 16 s (bands at 398 k-points) and 26 s (bands at 1,310 k-points) on 16 vCPUs (AMD EPYC).", "LDA single point with band energies, 2 runs (10 atoms, 294 k-points): 18 s (bands at 17 k-points) and 19 s (bands at 62 k-points) on 4 vCPUs (Intel Xeon).", "Together these used 4.8 vCPU-hours."]}}